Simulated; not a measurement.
{"formula": "RhF4", "space_group": "P2_1/c", "property": "electric field gradients and quadrupole couplings", "method": {"name": "r²SCAN+rVV10", "program": "dft", "known_error": "In our tests on 74 crystals, none a known magnet or with a U, 83 quadrupole couplings lay typically 10% from the measured ones, but small ones can be far off, and in four salts with nearly degenerate d orbitals Fe's Mössbauer splittings were mostly 1.6 to 3 times too large."}, "notes": ["The gradients are for atoms at rest. Vzz is the tensor's principal value of largest size. A site's number counts its element's sites in the structure's order.", "The gradients are those of the magnetic state, whose order, uneven filling of the orbitals or slight distortion can give a site a gradient or an asymmetry that the structure's symmetry forbids. Where it makes a site's atoms differ, the largest is given.", "The remaining notes are on the crystal's structure and ground state.", "Without a U, the gap in r²SCAN+rVV10 of a compound with moments on an open d shell can be several times too narrow.", "r²SCAN+rVV10 can choose the wrong magnetic order, or give one to a crystal that really has none."], "caution": "Some of these results are doubtful; see the notes after them.", "structure": {"cell": {"a": 5.455, "b": 4.623, "c": 5.436, "beta": 118.87}, "sites": [["Rh", "2a", 0, 0, 0], ["F", "4e", 0.1716, 0.238, 0.3449], ["F", "4e", 0.3153, 0.7332, 0.6435]], "relaxed_in": "r²SCAN+rVV10", "starting_structure": "a calculated one from the Alexandria database"}, "values": {"sites": {"Rh": {"Vzz_1e21_V_per_m2": 19.9, "asymmetry": 0.39}, "F1": {"Vzz_1e21_V_per_m2": 19.6, "asymmetry": 0.68, "Vzz_axis": "at 24° to its shortest bond (to Rh)"}, "F2": {"Vzz_1e21_V_per_m2": -16.2, "asymmetry": 0.95, "Vzz_axis": "at 89° to its shortest bond (to Rh)"}}}, "ground_state": {"method": "r²SCAN+rVV10", "program": "dft", "energy_above_hull_meV_per_atom": 40, "magnetic_order": "antiferromagnetic"}, "notes_on_the_results": {"notes": ["By Löwdin's projections, F1's p orbital along the axis of Vzz holds 1.65 electrons, and the two across it 1.91 each on average; F2's p orbital along the axis of Vzz holds 1.98 electrons, and the two across it 1.74 each on average. These counts move charge from anions to cations, so they compare only between sites with like neighbours, and to about 0.03 electron. In our tests such counts followed large changes of a gradient, but not always those of about 10%.", "Where the asymmetry is near 1, Vzz's sign and axis say little.", "The remaining notes are on the crystal's structure and ground state.", "The crystal lies 40 meV per atom above another structure of this formula, one built by analogy with a form of IrF₄, in space group Fdd2.", "The ground state leaves out spin–orbit coupling, which is strong on Rh, and can change or remove the moments, and with them the order and any gap."]}, "run_times": {"this_property": ["r²SCAN+rVV10 single point with electric field gradients (20 atoms, 360 k-points, spin-polarised): 76 s on 16 vCPUs (AMD EPYC).", "r²SCAN+rVV10 single point (20 atoms, 360 k-points, spin-polarised): 1.7 min on 16 vCPUs (AMD EPYC).", "Together these used 47 vCPU-minutes."]}}